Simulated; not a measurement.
{"formula": "Cs2SrCo3F12", "space_group": "C2/m", "property": "magnetic ground state among collinear orders", "method": {"name": "r²SCAN+U (U = 2.3 eV on Co)", "program": "dft", "known_error": "On oxides and halides with a U in our tests, it told rightly whether a magnet has a net moment or is an antiferromagnet in 158 of 184, missed measured ordered moments by 0.3 μB on average, and gave an order to 10 of 11 that really have none. Its competing phases and elements may have used any of our builds. Put on one zero, their energies agreed within 0.13 meV per atom in nine of ten, but about one magnetic run in fifty ended in another state."}, "notes": ["The moments are spins alone, and a site's is that within a sphere whose radius is about 0.4 of its atom's shortest bond.", "A label such as Co1 counts that element's sites, in the structure's order.", "In our tests on five chlorides and bromides, the gap in r²SCAN with a U was up to 1.5 eV too narrow. We have tested no fluoride, whose gap may be several eV too narrow.", "With a U, an order of the d orbitals can distort a crystal far more than it really does."], "caution": "Some of these results are doubtful; see the notes after them.", "structure": {"cell": {"a": 12.493, "b": 7.421, "c": 7.645, "beta": 124.88}, "sites": [["Cs", "4i", 0.3931, 0, 0.6238], ["Sr", "2a", 0, 0, 0], ["Co", "2c", 0, 0, 0.5], ["Co", "4e", 0.25, 0.25, 0], ["F", "4i", 0.1012, 0, 0.3708], ["F", "4i", 0.2397, 0, 0.0759], ["F", "8j", 0.1149, 0.207, 0.7015], ["F", "8j", 0.1198, 0.2929, 0.0399]], "relaxed_in": "r²SCAN+U (U = 2.3 eV on Co)", "starting_structure": "a calculated one from the Alexandria database"}, "values": {"magnetic_order": "ferrimagnetic", "kind_of_order_is_decided_in_this_method": false, "net_moment_μB_per_formula_unit": 3.0, "magnetisation_T": 0.12, "site_moments_μB": {"Co1": 2.64, "Co2": [3.1, -3.1], "F3": [0.11, -0.06], "F4": [0.15, -0.15], "F1": 0.03}, "list_of_orders": [{"order": "the ground state's order (spins opposed in all of the Co2–Co2 pairs at 3.70 Å, half of the Co1–Co2 pairs at 3.76 Å, all of the Co2–Co2 pairs at 6.25 Å and all at 6.54 Å)", "energy_meV_per_magnetic_atom": -31}, {"order": "spins opposed in all of the Co2–Co2 pairs at 3.70 Å, half of the Co1–Co2 pairs at 3.76 Å, all of the Co2–Co2 pairs at 6.25 Å and none at 6.54 Å", "energy_meV_per_magnetic_atom": -30}, {"order": "spins opposed in all of the Co2–Co2 pairs at 3.70 Å, half of the Co1–Co2 pairs at 3.76 Å, none of the Co2–Co2 pairs at 6.25 Å and all at 6.54 Å", "energy_meV_per_magnetic_atom": -30}, {"order": "parallel spins", "energy_meV_per_magnetic_atom": 0}]}, "ground_state": {"method": "r²SCAN+U", "program": "dft", "energy_above_hull_meV_per_atom": 14}, "notes_on_the_results": {"notes": ["By their coarse meshes of k-points, the list's energies can be several meV off.", "The crystal's relaxation moved far from the starting structure.", "The crystal's relaxation began in space group R-3m with 18 atoms in the primitive cell, and didn't keep that symmetry.", "The magnetic order is undecided, since the lowest states are too close to rank with confidence. One of them has opposed spins and no net moment, and the values are for another. Spins are opposed in all of the Co2–Co2 pairs at 3.71 Å and in half of the Co1–Co2 pairs at 3.76 Å. The pairs that F bridges at over 140° are Co–F–Co at 3.71 Å (141°) and 3.76 Å (141°), all opposed.", "This is the lowest state found from 11 collinear starts. The list's distances and energies, per Co, are from rougher runs with fewer k-points, on the structure relaxed from parallel spins. With the two compared states relaxed and with the full k-points, this state lies 32 meV per Co below parallel spins. The list leaves out further states, from −29 up.", "The electrons with a U may settle in several states, and this is the lowest that a search found in this cell. The orbitals with a U have less symmetry than the starting structure, and the atoms were free to follow."]}}